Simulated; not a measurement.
{"fragment": "NHNH", "formula": "H2N2", "face": "Ru(0001)", "about": "Part of a network of reactions for the thermal atomic layer deposition of Ru on itself. The slab was cut from the crystal at rev-vdW-DF2's lattice (a = 2.711, c = 4.276 Å), and is 6.4 Å thick, with its lowest 50% of atoms held. In rev-vdW-DF2's tests of this slab with Cl, CO and an adatom, a finer k-mesh than the energies' moved an energy of adsorption by up to 0.01 eV (0.5%), a wider cell (where the site was the same) by 0.01 eV (0.6%), and more held layers by 0.07 eV (3.3%), where the percentages are of those energies' mean size.", "method": "Plane-wave PAW DFT. rev-vdW-DF2 made the structures and vibrations, from starts that learned potentials proposed, and r²SCAN+rVV10, optB88-vdW and RPBE are single points on those structures. optB88-vdW is close kin to rev-vdW-DF2, so their agreement shows little, and RPBE has no dispersion, so it binds large fragments too weakly. A star marks what is adsorbed. Each fragment is alone in its cell on a clean face, where a film that grows is crowded and rough. Energies are electronic, with no zero-point energy unless they say so. The slab is Ru64, with its lowest 32 atoms held, in a cell of 1.02 nm² by 22.5 Å, with a dipole correction. Its k-mesh is 2×2 shifted for structures and 3×3 shifted for energies, which are extrapolated from a Gaussian smearing of 0.2 eV. Each energy had a search for lower electronic states. rev-vdW-DF2's also tested for a magnet, and the other methods have spin only where it found one. Free molecules and solids were relaxed in rev-vdW-DF2 too, in cells and meshes of their own, and each method has one cutoff for them and the slab. Atoms count as bonded within 1.22 times the sum of their covalent radii plus 0.1 Å, and hollows of different stacking aren't told apart. Wavenumbers are with the slab held still, so by the reduced mass the stretch of a bond to one of its atoms is too low, by up to about half where that atom is much the lighter.", "search": "The learned potential PET-MAD relaxed 40 starts, which were made by docking it at random sites. It then tried 16 changes to the lowest. Another learned potential relaxed 96 more starts. DFT relaxed 4 of the proposed structures.", "known_errors": ["Against 9 binding energies of H, O and small molecules on Ru, Rh and Ir, derived from measurements, the mean absolute error was 0.33 eV (29% of the mean size) in rev-vdW-DF2, 0.49 (43%) in r²SCAN+rVV10, 0.33 (29%) in optB88-vdW and 0.29 (25%) in RPBE. In rev-vdW-DF2, all of them were too strong. RPBE's error is mostly that of NH₃ and two alkanes, which it binds too weakly or not at all. In rev-vdW-DF2, 7 differences between them of over 0.2 eV (0.61 on average) were 25% off, and 100% had the right sign. So rev-vdW-DF2 missed our pass mark (0.2 eV and 25%, with differences under 50% off and 85% right in sign). Trends between faces are barely tested. No measured case had a halogen, a precursor or a large ligand, or was on Mo or a compound.", "A random 75 early fragments were searched again, about three times as hard and from another seed. In rev-vdW-DF2 that found a state over 0.1 eV lower (3% of a mean formation energy) in 6 of them, by at most 0.8 eV. The larger ones among them had had about 50 to 65 starts on PET-MAD, where later ones have 112."], "adsorption_energy_eV": {"reaction": "NHNH(g) → NHNH*", "rev-vdW-DF2": -2.61, "r²SCAN+rVV10": -2.87, "optB88-vdW": -2.5, "RPBE": -1.64, "range": "1.23 eV, 51% of their mean size (0.37 eV without RPBE)", "signs": "agree"}, "formation_energy_eV": {"reaction": "2 NH3(g) → NHNH* + 2 H2(g)", "rev-vdW-DF2": 0.63, "r²SCAN+rVV10": 0.71, "optB88-vdW": 0.67, "RPBE": 1.61, "range": "0.98 eV, 108% of their mean size (0.08 eV without RPBE)", "signs": "agree"}, "desorption": {"about": "Whole, by detailed balance with an ideal gas, assuming that every collision sticks with no barrier, on 15 sites a nm². It may react sooner. The adsorbate's atoms vibrate harmonically on a rigid slab, with imaginary modes and those under 50 cm⁻¹ raised to that, which understates the entropy of what is loosely bound.", "°C": [200, 300, 400], "rev-vdW-DF2_zero_point_change_on_adsorbing_eV": 0.07, "free_energy_of_adsorption_at_10_Pa_eV": {"rev-vdW-DF2": [-1.3, -1.03, -0.77], "r²SCAN+rVV10": [-1.55, -1.29, -1.03], "optB88-vdW": [-1.18, -0.92, -0.66], "RPBE": [-0.32, -0.06, 0.2]}, "log10_rate_constant_per_s": {"rev-vdW-DF2": [-9.6, -4.9, -1.7], "r²SCAN+rVV10": [-12.4, -7.2, -3.6], "optB88-vdW": [-8.4, -4.0, -0.8], "RPBE": [0.7, 3.6, 5.6], "range": [13.1, 10.8, 9.2], "range_without_RPBE": [4.0, 3.2, 2.8]}}, "in_rev-vdW-DF2": {"bonded": "N to 2 Ru (×2)", "bonds_to_the_slab_Å": {"N1–Ru(s)": [2.07, 2.15], "N3–Ru(s)": [2.06, 2.16]}, "own_bonds_Å": {"N1–H2": 1.03, "N1–N3": 1.39, "N3–H4": 1.03}, "bader_charge_e": -0.51, "bader_charges_e": {"N1": -0.65, "H2": 0.39, "N3": -0.65, "H4": 0.39}, "work_function_eV": {"clean": 5.3, "with_it": 4.5}, "d_band_centre_of_the_bonded_atoms_when_clean_eV": -1.46, "largest_move_of_a_slab_atom_Å": 0.14, "wavenumbers_cm-1": "239 244 312 428 476 610 635 1019 1171 1331 3321 3334", "structure_Å": "N1 0.00 0.00 1.69; H2 -0.12 -0.57 2.54; N3 -0.69 1.20 1.69; H4 -1.24 1.38 2.54; Ru(s) -1.49 -0.07 0.14; Ru(s) 1.24 -0.09 0.04; Ru(s) -0.14 2.31 0.04"}, "run_times": ["a search for a fragment's poses with the learned potential PET-MAD (68 atoms): 156 s on 16 vCPUs (AMD EPYC).", "relaxations with a learned potential, and not DFT (68 atoms): 13 s on one shared H100.", "rev-vdW-DF2 relaxation of a slab, 5 runs (64 to 68 atoms): 29 to 152 s each on 16 vCPUs (AMD EPYC).", "rev-vdW-DF2 single point on a slab, with a search for lower electronic states, 3 runs (64 to 68 atoms): 16 to 310 s each on 16 vCPUs (AMD EPYC).", "r²SCAN+rVV10 single point on a slab, with a search for lower electronic states, 2 runs (64 to 68 atoms): 130 to 185 s each on 16 vCPUs (AMD EPYC).", "optB88-vdW single point on a slab, with a search for lower electronic states, 2 runs (64 to 68 atoms): 32 to 50 s each on 16 vCPUs (AMD EPYC).", "RPBE single point on a slab, with a search for lower electronic states, 2 runs (64 to 68 atoms): 24 to 35 s each on 16 vCPUs (AMD EPYC).", "rev-vdW-DF2 force constants of an adsorbate by finite differences in the DFT code (68 atoms): 388 s on 16 vCPUs (AMD EPYC)."]}